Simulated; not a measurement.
{"formula": "Y6CuBr10", "space_group": "P-1", "property": "electric field gradients and quadrupole couplings", "method": {"name": "r²SCAN+rVV10", "program": "dft", "known_error": "In our tests on 74 crystals, 83 quadrupole couplings of various elements lay typically 10% from the measured ones, and within 25% four times in five, though small ones can be far off."}, "notes": ["The gradients are for atoms at rest. Vzz is the tensor's principal value of largest size. A coupling is the size of eQVzz/h, for the isotope's tabulated quadrupole moment Q (Stone, IAEA, INDC(NDS)-0833, 2021). A site's number counts its element's sites in the structure's order."], "caution": "Some of these results are doubtful; see the notes after them.", "values": {"sites": {"Y1": {"Vzz_1e21_V_per_m2": -7.42, "asymmetry": 0.13}, "Y2": {"Vzz_1e21_V_per_m2": -8.34, "asymmetry": 0.2}, "Y3": {"Vzz_1e21_V_per_m2": -8.62, "asymmetry": 0.44}, "Cu": {"Vzz_1e21_V_per_m2": -0.8, "asymmetry": 0.71, "Vzz_axis": "at 70° to its shortest bond (to Y)", "isotope": "63Cu", "quadrupole_coupling_size_MHz": 4.25, "highest_NQR_line_MHz": 2.3}, "Br1": {"Vzz_1e21_V_per_m2": -11.8, "asymmetry": 0.81, "isotope": "79Br", "quadrupole_coupling_size_MHz": 88.1, "highest_NQR_line_MHz": 48.6}, "Br2": {"Vzz_1e21_V_per_m2": 2.37, "asymmetry": 0.24, "isotope": "79Br", "quadrupole_coupling_size_MHz": 17.7, "highest_NQR_line_MHz": 8.92}, "Br3": {"Vzz_1e21_V_per_m2": -11.7, "asymmetry": 0.8, "isotope": "79Br", "quadrupole_coupling_size_MHz": 87.5, "highest_NQR_line_MHz": 48.2}, "Br4": {"Vzz_1e21_V_per_m2": -6.53, "asymmetry": 0.01, "isotope": "79Br", "quadrupole_coupling_size_MHz": 48.8, "highest_NQR_line_MHz": 24.4}, "Br5": {"Vzz_1e21_V_per_m2": 4.88, "asymmetry": 0.11, "isotope": "79Br", "quadrupole_coupling_size_MHz": 36.4, "highest_NQR_line_MHz": 18.3}}}, "structure": {"cell": {"a": 7.089, "b": 8.965, "c": 8.985, "alpha": 108.26, "beta": 97.15, "gamma": 105.64}, "sites": [["Y", "2i", 0.027, 0.6944, 0.9039], ["Y", "2i", 0.123, 0.0404, 0.7438], ["Y", "2i", 0.3761, 0.1399, 0.1802], ["Cu", "1a", 0, 0, 0], ["Br", "2i", 0.0897, 0.3694, 0.8175], ["Br", "2i", 0.1976, 0.7265, 0.6335], ["Br", "2i", 0.2723, 0.0874, 0.4641], ["Br", "2i", 0.3714, 0.4669, 0.2757], ["Br", "2i", 0.449, 0.8141, 0.0918]], "relaxed_in": "r²SCAN+rVV10", "starting_structure": "a guess, made by putting other elements into another crystal's structure, and relaxing or resizing it with learned potentials"}, "ground_state": {"method": "r²SCAN+rVV10", "program": "dft", "energy_above_hull_meV_per_atom": 4, "magnetic_order": "none"}, "notes_on_the_results": {"notes": ["At Cu, a coarser mesh of k-points changes the gradient by 15%.", "By Löwdin's projections, Cu's d orbitals hold 9.53 electrons, and dxy + dx²−y² − (dxz + dyz)/2 − dz² is 0.00, with z along the axis of Vzz. These counts move charge from anions to cations, so they compare only between sites with like neighbours, and to about 0.03 electron. A positive imbalance makes Vzz more positive, but uneven p orbitals, which aren't counted, often outweigh it.", "At Y1, Y2, Y3, Br1, Br2, Br3, Br4 and Br5, a coarser mesh of k-points may change the gradient by up to a quarter, or by 0.04 × 10²¹ V/m² where it is small.", "Where the asymmetry is near 1, Vzz's sign and axis say little."]}, "run_times": {"this_property": ["r²SCAN+rVV10 single point with electric field gradients, 2 runs (17 atoms): 63 s (200 k-points) and 83 s (378 k-points) on 16 vCPUs (Intel Xeon).", "r²SCAN+rVV10 single point (17 atoms, 200 k-points): 22 s on 16 vCPUs (AMD EPYC).", "Together these used 45 vCPU-minutes."]}}